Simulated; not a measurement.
{"formula": "Pd2Au6Ga", "space_group": "P-1", "property": "electric field gradients and quadrupole couplings", "method": {"name": "r²SCAN", "program": "our DFT code", "known_error": "These runs use's own PAW data, which differ from the ground state's."}, "notes": ["The gradients are for atoms at rest. Vzz is the tensor's principal value of largest size. A coupling is the size of eQVzz/h, for the isotope's tabulated quadrupole moment Q (Stone, IAEA, INDC(NDS)-0833, 2021). A site's number counts its element's sites in the structure's order.", "Spin–orbit coupling is left out, which can move the gradients at and beside Au. In our tests it moved some heavy elements' by next to nothing, and Bi's in Bi₂Se₃ by over half."], "caution": "Some of these results are doubtful; see the notes after them.", "values": {"sites": {"Pd": {"Vzz_1e21_V_per_m2": 4.88, "asymmetry": 0.27, "isotope": "105Pd", "quadrupole_coupling_size_MHz": 77.9, "highest_NQR_line_MHz": 23.0}, "Au1": {"Vzz_1e21_V_per_m2": -7.58, "asymmetry": 0.51, "Vzz_axis": "at 36° to its shortest bond (to Au)", "isotope": "197Au", "quadrupole_coupling_size_MHz": 100, "highest_NQR_line_MHz": 52.2}, "Au2": {"Vzz_1e21_V_per_m2": -6.08, "asymmetry": 0.67, "Vzz_axis": "at 39° to its shortest bond (to Au)", "isotope": "197Au", "quadrupole_coupling_size_MHz": 80.4, "highest_NQR_line_MHz": 43.1}, "Au3": {"Vzz_1e21_V_per_m2": 6.88, "asymmetry": 0.91, "Vzz_axis": "at 22° to its shortest bond (to Ga)", "isotope": "197Au", "quadrupole_coupling_size_MHz": 91.0, "highest_NQR_line_MHz": 51.5}, "Ga": {"Vzz_1e21_V_per_m2": -6.53, "asymmetry": 0.4, "isotope": "69Ga", "quadrupole_coupling_size_MHz": 27.0, "highest_NQR_line_MHz": 13.9}}}, "structure": {"cell": {"a": 5.052, "b": 5.05, "c": 6.139, "alpha": 77.33, "beta": 86.58, "gamma": 80.86}, "sites": [["Pd", "2i", 0.3012, 0.6878, 0.3096], ["Au", "2i", 0.129, 0.5798, 0.7672], ["Au", "2i", 0.2346, 0.124, 0.5621], ["Au", "2i", 0.4207, 0.224, 0.1089], ["Ga", "1a", 0, 0, 0]], "relaxed_in": "r²SCAN", "starting_structure": "a calculated one from the Alexandria database"}, "ground_state": {"method": "r²SCAN", "program": "our DFT code", "energy_above_hull_meV_per_atom": 85, "magnetic_order": "none"}, "notes_on_the_results": {"notes": ["By Löwdin's projections in our DFT code, Au1's d orbitals hold 9.73 electrons, and dxy + dx²−y² − (dxz + dyz)/2 − dz² is −0.01, with z along the axis of Vzz; Au2's d orbitals hold 9.74 electrons, and dxy + dx²−y² − (dxz + dyz)/2 − dz² is 0.00, with z along the axis of Vzz; Au3's d orbitals hold 9.72 electrons, and dxy + dx²−y² − (dxz + dyz)/2 − dz² is +0.03, with z along the axis of Vzz. These counts move charge from anions to cations, so they compare only between sites with like neighbours, and to about 0.03 electron. A positive imbalance makes Vzz more positive, but uneven p orbitals, which aren't counted, often outweigh it.", "The gradient at Pd is what is left of large parts that cancel. In our repeats of gradients over 0.3 × 10²¹ V/m² that passed our other checks, our DFT code's and VASP's sizes differed by over a quarter at 3 of 36 sites of Pd.", "The gradient at Au1, Au2 and Au3 is less sure than the known error says. Those of linear gold(I) were 11 to 38% too small, and those of square-planar gold(III) up to 1.9 mm/s off, most of all where the measured one is near zero.", "At Pd and Ga, a coarser mesh of k-points may change the gradient by up to a quarter, or by 0.04 × 10²¹ V/m² where it is small.", "Where the asymmetry is near 1, Vzz's sign and axis say little."]}, "run_times": {"this_property": ["Our DFT code, r²SCAN single point with electric field gradients (9 atoms, 2,688 k-points): 2.3 min on 16 vCPUs (Intel Xeon).", "Our DFT code, r²SCAN single point with electric field gradients on a coarser k-mesh as a check (9 atoms, 1,352 k-points): 83 s on 16 vCPUs (Intel Xeon).", "Our DFT code, r²SCAN single point (9 atoms, 640 k-points): 17 s on 16 vCPUs (AMD EPYC).", "Together these used 64 vCPU-minutes."]}}